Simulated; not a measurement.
{"formula": "Mn3NiIr4", "space_group": "Pmmm", "property": "plasma frequency and Fermi velocity", "method": {"name": "r²SCAN", "program": "The DFT code and BoltzTraP2 26.3.1", "known_error": "In our tests on 28 metals, its plasma frequencies missed the measured ones by 13% in the median and were mostly too high, most of all in the magnets Fe and FeSn, at 1.7 and 2.6 times the measured."}, "notes": ["BoltzTraP2 interpolated the bands from 322 irreducible k-points. The sums over the Fermi surface are at 300 K, without spin–orbit coupling. The plasma frequency is Drude's, unscreened. All electrons are taken to have one mean free path λ, which isn't calculated. Correlations that make electrons heavier are left out.", "These are the figures of the magnetic order that is given, and can change much with that order.", "The remaining notes are on the crystal's structure and ground state.", "r²SCAN can give a metal moments that are too large, or that the real one lacks, and can choose the wrong order.", "r²SCAN's large moments on Mn made several metals' volumes over 5% too large in our tests."], "values": {"plasma_frequency_eV": 4.4, "rms_fermi_velocity_1e5_m_per_s": 4.12, "resistivity_times_mean_free_path_1e-16_ohm_m2": 11.9, "lowest_plasma_frequency_eV": 3.89, "highest_plasma_frequency_eV": 4.95, "resistivity_times_mean_free_path_along_best_axis_1e-16_ohm_m2": 9.65, "resistivity_times_mean_free_path_along_worst_axis_1e-16_ohm_m2": 15.2, "spin_polarisation_of_current_percent": -5}, "structure": {"cell": {"a": 3.603, "b": 3.833, "c": 7.683}, "sites": [["Mn", "1a", 0, 0, 0], ["Mn", "2r", 0, 0.5, 0.2548], ["Ni", "1c", 0, 0, 0.5], ["Ir", "1f", 0.5, 0.5, 0], ["Ir", "1h", 0.5, 0.5, 0.5], ["Ir", "2s", 0.5, 0, 0.2521]], "relaxed_in": "r²SCAN", "starting_structure": "a calculated one from the Alexandria database"}, "ground_state": {"method": "r²SCAN", "program": "dft", "energy_above_hull_meV_per_atom": 15, "magnetic_order": "ferrimagnetic"}, "notes_on_the_results": {"notes": ["The plasma frequency is 4.95 eV along b, 4.29 along a and 3.89 along c, with a root mean square of 4.40.", "The resistivity times λ is 9.65 × 10⁻¹⁶ Ω m² along b, 12.0 along a and 15.2 along c, with a harmonic mean of 11.9.", "The mean plasma frequency is 3.02 eV for the majority spin and 3.19 eV for the minority spin, which add in squares. In these sums the two spins have 0.37 and 0.21 states per eV and atom, with root-mean-square velocities of 3.56 and 4.94 × 10⁵ m/s. With one relaxation time, the current's spin polarisation is 5%, in favour of the minority spin."]}, "run_times": {"this_property": ["r²SCAN single point with band energies, 3 runs (8 atoms, 880 k-points, spin-polarised): from 15 s (bands at 132 k-points) to 27 s (bands at 320 k-points) on 16 vCPUs (AMD EPYC), summing to 59 s.", "BoltzTraP2, band interpolation and Boltzmann transport, 2 runs (8 atoms): 8 s (15 bands, 132 irreducible k-points) and 10 s (16 bands, 322 irreducible k-points) on 4 vCPUs (AMD EPYC).", "Together these used 17 vCPU-minutes."]}}